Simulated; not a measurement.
{"formula": "FeTa2Se4", "space_group": "C2/m", "property": "relaxed structure and formation energy", "method": {"name": "r²SCAN", "program": "dft", "known_error": "On magnetic metals in our tests, it missed measured formation enthalpies by 0.08 eV per atom and volumes by 2% on average. Its competing phases and elements may have used any of our builds. Put on one zero, their energies agreed within 0.13 meV per atom in nine of ten, but about one magnetic run in fifty ended in another state."}, "notes": ["A learned potential took the relaxation's first steps, and DFT finished it. No distortion of lower symmetry was looked for, except any that an order of spins or orbitals brings, so the crystal may be unstable against one.", "The values with spin–orbit coupling rest on a further run, with no atom moved and the spins started along c. All the others leave it out.", "The hull is built from a list of measured and predicted phases of these elements, in the same method. Most of those were relaxed by a learned potential and then loosely by DFT, which in a few left the potential's cell as it was.", "In our tests the cohesive energies of 22 transition metals missed by 0.4 eV per atom on average, and a compound carries its elements' errors in proportion.", "The states at the Fermi level are averaged over about 0.1 eV.", "A label such as Se1 counts that element's sites, in the structure's order.", "The formation energy is relative to ferromagnetic bcc Fe, bcc Ta and trigonal Se.", "Our list of phases has no other structure of this formula, so none was compared.", "Without a U, r²SCAN can turn an insulating sulfide or selenide with moments into a metal, as r²SCAN did GaV₄S₈ in our tests, though most such metals had no gap in HSE06 either.", "r²SCAN can give a metal moments that are too large, or that the real one lacks, and can choose the wrong order.", "r²SCAN puts the magnetic metals Cr, Fe and Co too low in energy beside many of their compounds, so this crystal's energy above the hull may be too high."], "structure": {"cell": {"a": 13.949, "b": 3.468, "c": 6.311, "beta": 115.84}, "sites": [["Fe", "2a", 0, 0, 0], ["Ta", "4i", 0.2541, 0, 0.3159], ["Se", "4i", 0.1024, 0, 0.4443], ["Se", "4i", 0.3607, 0, 0.0242]], "relaxed_in": "r²SCAN", "before_relaxation": {"source": "a guess, made by putting other elements into a known structure and scaling its cell", "space_group": "C2/m", "cell": {"a": 13.708, "b": 3.48, "c": 6.415, "beta": 116.42}, "sites": [["Fe", "2a", 0, 0, 0], ["Ta", "4i", 0.255, 0, 0.3154], ["Se", "4i", 0.105, 0, 0.4432], ["Se", "4i", 0.3604, 0, 0.025]]}}, "values": {"formation_energy_eV_per_atom": -0.731, "energy_above_hull_meV_per_atom": 81, "cohesive_energy_eV_per_atom": 5.12, "band_gap_eV": 0.0, "states_at_fermi_level_per_eV_per_atom": 0.27, "unenhanced_sommerfeld_coefficient_mJ_per_K2_per_mol_of_atoms": 0.63, "density_g_per_cm3": 8.87, "volume_Å3_per_atom": 19.63, "magnetic_order": "antiferromagnetic", "kind_of_order_is_decided_in_this_method": true, "net_moment_μB_per_formula_unit": 0.0, "formation_energy_with_spin_orbit_eV_per_atom": -0.728, "band_gap_with_spin_orbit_eV": 0.0, "states_at_fermi_level_with_spin_orbit_per_eV_per_atom": 0.26, "dimensions_of_bonding": 3, "is_polar": false, "nearest_neighbours_Å": {"Fe–Se": 2.53, "Ta–Se": 2.57}, "neighbours": {"Fe": "6 Se (2 at 2.53 and 4 at 2.66 Å) and 2 Ta at 3.22 Å [FeSe₆ octahedron, angles 81 to 99°]", "Ta": "6 Se at 2.57 to 2.83 Å, 4 Ta (2 at 2.94 and 2 at 3.47 Å) and 1 Fe at 3.22 Å [TaSe₆ octahedron, angles 77 to 110°]", "Se1": "1 Fe at 2.53 Å and 3 Ta (1 at 2.57 and 2 at 2.58 Å)", "Se2": "2 Fe at 2.66 Å and 3 Ta (2 at 2.68 and 1 at 2.83 Å)"}, "shortest_distances_of_other_pairs_Å": {"Fe–Fe": 3.47}, "lowest_mixture_of_other_formulas": [{"formula": "FeTa4Se8", "space_group": "P6_3/mmc", "share_of_atoms": 0.929, "formation_energy_eV_per_atom": -0.875, "structure_is_by_analogy": true}, {"formula": "Fe", "share_of_atoms": 0.071}], "energy_above_that_mixture_meV_per_atom": 81}, "notes_on_the_results": {"notes": ["Through its 6 Se, Fe shares faces with 2 Ta, edges with 2 Fe, and corners with 12 Ta. Through its 6 Se, Ta shares a face with 1 Fe, edges with 6 Ta, and corners with 6 Fe.", "It has no gap, as the valence and conduction bands overlap, by at least 0.40 eV.", "With spin–orbit coupling it has no gap, as the valence and conduction bands overlap by at least 0.29 eV. Without it there is none, as they overlap by at least 0.40 eV. The two overlaps come from different k-points, so a change in them needn't all be the coupling's."]}, "run_times": {"relaxation_and_ground_state": ["The learned potential PET-OMat, first guess at the structure, which DFT may not use (7 atoms): 9 s on 4 vCPUs (AMD EPYC).", "r²SCAN single point, 2 runs (7 atoms): 7 s (80 k-points, spin-polarised) and 7 s (384 k-points, light settings) on 4 vCPUs (AMD EPYC).", "r²SCAN single point, 14 runs (spin-polarised): from 9 s (14 atoms, 216 k-points, light settings) to 2.0 min (28 atoms, 120 k-points, light settings) on 16 vCPUs, summing to 6.9 min.", "r²SCAN relaxation, 3 runs (spin-polarised): from 32 s (7 atoms, 288 k-points, 7 steps) to 80 s (14 atoms, 7×7×7 k-mesh, 5 steps) on 16 vCPUs (Intel Xeon), summing to 2.4 min.", "r²SCAN single point with band energies, 3 runs (14 atoms, 7×7×7 k-mesh, spin-polarised): from 62 s (bands at 30 k-points) to 1.9 min (bands at 454 k-points) on 16 vCPUs (Intel Xeon), summing to 4.0 min.", "r²SCAN single point with density of states (14 atoms, 64 k-points, 512-point k-mesh for the density of states, spin-polarised): 80 s on 16 vCPUs (Intel Xeon).", "r²SCAN+SOC single point with density of states (14 atoms, 64 k-points, 512-point k-mesh for the density of states): 2.0 min on 16 vCPUs (AMD EPYC).", "r²SCAN+SOC single point with band energies (14 atoms, 64 k-points, bands at 15 k-points): 85 s on 16 vCPUs (Intel Xeon).", "Together these used 4.8 vCPU-hours."]}}